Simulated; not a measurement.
{"formula": "CaPd2Zn9", "space_group": "P6/mmm", "property": "plasma frequency and Fermi velocity", "method": {"name": "r²SCAN", "program": "The DFT code and BoltzTraP2 26.3.1", "known_error": "In our tests on 28 metals, its plasma frequencies missed the measured ones by 13% in the median and were mostly too high, most of all in the magnets Fe and FeSn, at 1.7 and 2.6 times the measured."}, "notes": ["BoltzTraP2 interpolated the bands from 4004 irreducible k-points. The sums over the Fermi surface are at 300 K, without spin–orbit coupling. The plasma frequency is Drude's, unscreened. All electrons are taken to have one mean free path λ, which isn't calculated. Correlations that make electrons heavier are left out."], "values": {"plasma_frequency_eV": 5.36, "rms_fermi_velocity_1e5_m_per_s": 7.27, "resistivity_times_mean_free_path_1e-16_ohm_m2": 13.8, "lowest_plasma_frequency_eV": 5.26, "highest_plasma_frequency_eV": 5.56, "resistivity_times_mean_free_path_along_best_axis_1e-16_ohm_m2": 11.7, "resistivity_times_mean_free_path_along_worst_axis_1e-16_ohm_m2": 15.1}, "structure": {"cell": {"a": 8.609, "c": 2.976}, "sites": [["Ca", "1a", 0, 0, 0], ["Pd", "2c", "1/3", "2/3", 0], ["Zn", "3f", 0.5, 0, 0], ["Zn", "6m", 0.1844, 0.3688, 0.5]], "relaxed_in": "r²SCAN", "starting_structure": "a calculated one from the Alexandria database"}, "ground_state": {"method": "r²SCAN", "program": "dft", "energy_above_hull_meV_per_atom": 122, "magnetic_order": "none"}, "notes_on_the_results": {"notes": ["The plasma frequency is 5.26 eV in the ab plane and 5.56 along c, with a root mean square of 5.36. On their own k-mesh, these sums have 0.33 states per eV and atom at the Fermi level.", "The resistivity times λ is 15.1 × 10⁻¹⁶ Ω m² in the ab plane and 11.7 along c, with a harmonic mean of 13.8.", "The remaining notes are on the crystal's structure and ground state.", "Another structure of this formula, one from Alexandria in space group I4_1/amd, lies 107 meV per atom below the crystal."]}, "run_times": {"this_property": ["r²SCAN single point with band energies (12 atoms, 325 k-points, bands at 63 k-points): 23 s on 4 vCPUs (Intel Xeon).", "r²SCAN single point with band energies, 12 runs (12 atoms, 325 k-points): from 15 s (bands at 320 k-points) to 82 s (bands at 1,334 k-points) on 16 vCPUs (Intel Xeon), summing to 6.6 min.", "BoltzTraP2, band interpolation and Boltzmann transport, 5 runs (12 atoms, 5 bands): from 9 s (63 irreducible k-points) to 23 s (1,488 irreducible k-points) on 4 vCPUs (AMD EPYC), summing to 67 s.", "BoltzTraP2, band interpolation and Boltzmann transport (12 atoms, 5 bands, 4,004 irreducible k-points): 97 s on 32 vCPUs (AMD EPYC).", "Together these used 2.7 vCPU-hours."]}}